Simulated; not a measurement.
{"formula": "Zn3(PO4)2·8H2O", "space_group": "C2/m", "property": "relaxed structure and formation energy", "method": {"name": "r²SCAN+rVV10", "program": "dft", "known_error": "On layered crystals in our tests, it missed measured formation enthalpies by 0.08 eV per atom and volumes by 1.9% on average. Its competing phases and elements may have used any of our builds. Put on one zero, their energies agreed within 0.13 meV per atom in nine of ten, but about one magnetic run in fifty ended in another state."}, "notes": ["A learned potential took the relaxation's first steps, and DFT finished it. No distortion of lower symmetry was looked for, except any that an order of spins or orbitals brings, so the crystal may be unstable against one.", "The hull is built from a list of measured and predicted phases of these elements, in the same method. Most of those were relaxed by a learned potential and then loosely by DFT, which in a few left the potential's cell as it was.", "The formation energy leaves out zero-point energy, which matters with so much hydrogen.", "A label such as Zn1 counts that element's sites, in the structure's order.", "The formation energy is relative to hcp Zn, H₂ molecules, black P (measured enthalpies usually start from red P or else from white P, which lies higher) and O₂ molecules.", "Our list of phases has no other structure of this formula, so none was compared.", "The gap in r²SCAN+rVV10 is typically 20 to 30% too narrow, by our tests."], "structure": {"cell": {"a": 9.947, "b": 12.983, "c": 4.646, "beta": 104.99}, "sites": [["Zn", "2a", 0, 0, 0], ["Zn", "4g", 0, 0.3865, 0], ["H", "8j", 0.0357, 0.2159, 0.2802], ["H", "8j", 0.1259, 0.0836, 0.6374], ["H", "8j", 0.129, 0.301, 0.484], ["H", "8j", 0.1901, 0.13, 0.9565], ["P", "4i", 0.3129, 0, 0.384], ["O", "4i", 0.1548, 0, 0.3781], ["O", "4i", 0.394, 0, 0.7144], ["O", "8j", 0.1028, 0.2713, 0.2823], ["O", "8j", 0.1005, 0.1185, 0.806], ["O", "8j", 0.1577, 0.4005, 0.7704]], "relaxed_in": "r²SCAN+rVV10", "before_relaxation": {"source": "a guess, made by putting other elements into another crystal's structure, and relaxing or resizing it with learned potentials", "space_group": "C2/m", "cell": {"a": 10.076, "b": 13.306, "c": 4.664, "beta": 105.5}, "sites": [["Zn", "2a", 0, 0, 0], ["Zn", "4g", 0, 0.3891, 0], ["H", "8j", 0.0342, 0.2206, 0.2882], ["H", "8j", 0.1224, 0.0828, 0.6335], ["H", "8j", 0.1247, 0.306, 0.4882], ["H", "8j", 0.1886, 0.1265, 0.951], ["P", "4i", 0.3125, 0, 0.3809], ["O", "4i", 0.1562, 0, 0.3757], ["O", "4i", 0.3953, 0, 0.7108], ["O", "8j", 0.0967, 0.2766, 0.2875], ["O", "8j", 0.0988, 0.1169, 0.8019], ["O", "8j", 0.159, 0.4031, 0.7747]]}}, "values": {"formation_energy_eV_per_atom": -1.472, "energy_above_hull_meV_per_atom": 0, "cohesive_energy_eV_per_atom": 4.04, "band_gap_eV": 4.8, "gap_is_direct": false, "least_direct_gap_eV": 4.97, "density_g_per_cm3": 3.04, "volume_Å3_per_atom": 7.83, "magnetic_order": "none", "dimensions_of_bonding": 2, "is_polar": false, "nearest_neighbours_Å": {"H–O": 0.98, "P–O": 1.54, "Zn–O": 2.01}, "neighbours": {"Zn1 and Zn2": "6 O at 2.01 to 2.15 Å [ZnO₆ octahedron, angles 86 to 94°]", "H1, H3 and H4": "1 O at 0.98 to 0.99 Å, facing 1 O at 1.75 to 1.82 Å (O–H···O 158 to 168°)", "H2": "1 O at 0.99 Å, facing 1 O at 1.70 Å (O–H···O 167°)", "P": "4 O (3 at 1.54 and 1 at 1.57 Å)", "O1 and O5": "1 P at 1.54 to 1.57 Å and 1 Zn at 2.01 to 2.12 Å (P–O–Zn 124°)", "O2": "1 P at 1.54 Å and 2 Zn at 2.08 Å", "O3 and O4": "2 H at 0.98 to 0.99 Å (105 to 108° apart) and 1 Zn at 2.08 to 2.15 Å"}, "shortest_distances_of_other_pairs_Å": {"Zn–Zn": 2.95}, "lowest_mixture_of_other_formulas": [{"formula": "Zn3(PO4)2·4H2O", "space_group": "P-1", "share_of_atoms": 0.676, "formation_energy_eV_per_atom": -1.658, "structure_is_by_analogy": true}, {"formula": "H2O", "space_group": "R-3", "share_of_atoms": 0.324, "formation_energy_eV_per_atom": -1.067, "structure_is_from": "the Materials Project"}], "energy_above_that_mixture_meV_per_atom": -5}, "notes_on_the_results": {"notes": ["Through its 6 O, Zn1 shares corners with 2 P. Through its 6 O, Zn2 shares an edge with 1 Zn, and corners with 4 P. Through its 4 O, P shares corners with 5 Zn.", "The strongest bonds, judged by their lengths, form layers, and the shortest contact between those is H–O at 1.82 Å. Between atoms other than H it is O–O at 2.79 Å.", "The relaxed crystal is itself among the listed phases, one built by analogy with a form of Mg₃H₁₆P₂O₁₆.", "No moments survive from a start with parallel spins.", "The band gap is indirect, from the zone-boundary point k = (1, 0, −0.5) to Γ. The least direct gap lies at Γ. Here k is in the reciprocal axes of the conventional cell."]}, "run_times": {"relaxation_and_ground_state": ["The learned potential PET-MAD, first guess at the structure, which DFT may not use (37 atoms): 19 s on 4 vCPUs (AMD EPYC).", "r²SCAN+rVV10 single point (37 atoms, 36 k-points, spin-polarised): 11 s on 16 vCPUs (Intel Xeon).", "r²SCAN+rVV10 relaxation, 2 runs (37 atoms): 17 s (144 k-points, 2 steps) and 19 s (36 k-points, 9 steps) on 16 vCPUs (Intel Xeon).", "r²SCAN+rVV10 single point with band energies, 3 runs (37 atoms, 36 k-points): from 8 s (bands at 15 k-points) to 16 s (bands at 92 k-points) on 16 vCPUs (Intel Xeon), summing to 36 s.", "Together these used 23 vCPU-minutes."]}}